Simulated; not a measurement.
{"formula": "K2SrAcO4", "space_group": "P2/m", "property": "orbital make-up of the electronic states", "method": {"name": "r²SCAN, with Löwdin's projections of the states", "program": "our DFT code", "known_error": "In our tests on 61 crystals, our DFT code and VASP agreed within 0.05 eV on a centre and 1 point on a share nine times in ten, but another choice of orbitals often changes a share by 10 to 60% of itself, and typically moves a centre by 0.1 eV, or by 0.3 for an early metal's d and 0.7 for a metal's p."}, "notes": ["Our DFT code projects the states on free atoms' orbitals, made orthogonal by Löwdin's method, and our own script averages over energy, so counts and shares are approximate.", "A shell's centre is the mean energy of the middle 80% of its filled states, over all its element's atoms, and its marks are the means around their 10% and 90% points. Its count includes its share of the bonds, so a formally empty shell has one too.", "What a shell has below the lowest energy that is counted, as in the 2s bands of N, O and F, is left out, so its count can be short.", "Energies are from the Fermi level, and states are counted down to −12 eV, or −17 for K 3p. A shell may have gaps between its marks, so its centre is a mean and needn't be a level. Weight in a distant band can pull a mark far out, and the centre too.", "Densities of states are of both spins, and are converged to about 5%, except beside narrow peaks and in dips. Those at the Fermi level are averaged over about 0.1 eV, so beside a steep edge they take in its tail.", "The empty d shell of K isn't projected on, though those of Ca, Sr and Ba are. So the other atoms' figures take in part of that weight, and can read up to about a fifth higher than they would beside one of those three.", "The rest of the states lies in shells that aren't named, such as most elements' outer s, or in no orbital, as between the atoms. Most metals' empty p shells aren't projected on, so their neighbours' counts and shares take in part of that weight.", "The empty d shell of Sr is projected on for the shares, and not for the counts.", "The d shells of Sr and Ac are wide enough to take in part of the neighbours' states, so their weight in the filled states and at the Fermi level can be too high.", "The f shell of Ac is empty in the free atom, so its count is mixed in from other states, and its weight in the filled states and at the Fermi level depends much on the projection.", "The values leave out spin–orbit coupling.", "The remaining notes are on the crystal's structure and ground state.", "r²SCAN can give a metal moments that are too large, or that the real one lacks, and can choose the wrong order."], "caution": "The crystal's structure or ground state is in some doubt; see the notes after the results.", "values": {"filled_shells": {"K 3p": {"electrons_per_atom": 6.0, "centre_eV": -12.65, "lower_mark_eV": -12.9, "upper_mark_eV": -12.4}, "Ac 6d": {"electrons_per_atom": 1.2, "centre_eV": -1.64, "lower_mark_eV": -2.5, "upper_mark_eV": -0.7}, "Ac 5f": {"electrons_per_atom": 0.5, "centre_eV": -1.16, "lower_mark_eV": -3.8, "upper_mark_eV": -0.3}, "O 2p": {"electrons_per_atom": 5.0, "centre_eV": -1.27, "lower_mark_eV": -2.3, "upper_mark_eV": -0.4}}, "states_at_the_fermi_level_per_eV_per_atom": 0.47, "mean_states_per_eV_per_atom_in_ranges_from_the_fermi_level": {"−1.5 to 0 eV": 1.18, "−0.3 to 0 eV": 0.7, "0 to 0.3 eV": 0.41, "0 to 1.5 eV": 0.083}, "shares_at_the_fermi_level_percent": {"O 2p": 85, "Sr 4d": 3, "Ac 5f": 2, "the rest": 9}, "states_at_the_fermi_level_per_eV_per_atom_of_its_element": {"Sr 4d": 0.11, "Ac 6d": 0.016, "Ac 5f": 0.091, "O 2p": 0.79}}, "structure": {"cell": {"a": 6.426, "b": 3.817, "c": 6.577, "beta": 107.89}, "sites": [["K", "1a", 0, 0, 0], ["K", "1e", 0.5, 0.5, 0], ["Sr", "1f", 0, 0.5, 0.5], ["Ac", "1g", 0.5, 0, 0.5], ["O", "2m", 0.2481, 0, 0.7035], ["O", "2n", 0.27, 0.5, 0.2958]], "relaxed_in": "r²SCAN", "starting_structure": "a calculated one from the Alexandria database"}, "ground_state": {"method": "r²SCAN", "program": "our DFT code", "energy_above_hull_meV_per_atom": 70, "magnetic_order": "ferromagnetic", "kind_of_order_is_decided_in_this_method": false}, "notes_on_the_results": {"notes": ["Within 1.5 eV of the Fermi level the density of states, per eV and atom and averaged over about 0.1 eV, is highest (2.34) at the lower end of that range. Within 1.5 eV of the Fermi level it is lowest (0.000) at the upper end of that range.", "The remaining notes are on the crystal's structure and ground state.", "The magnetic order is undecided, since the lowest states are too close to rank with confidence.", "The crystal's carriers and moments are those of holes in its anions' p bands. A functional without exact exchange spreads such holes too far, and so can a hybrid on the same symmetric structure. A real crystal would probably trap them, on single anions or in bonds between two, and not be a magnetic metal."]}, "run_times": {"this_property": ["Our DFT code, r²SCAN single point with density of states, 2 runs (8 atoms, 324 k-points, 2,057-point k-mesh for the density of states, spin-polarised): 83 s to 1.8 min each on 16 vCPUs (Intel Xeon).", "Of these, the runs added for the analysis of the shells (methods run: r²SCAN) used 28 vCPU-minutes.", "Of these, the runs added for the analysis of the Fermi level (methods run: r²SCAN) used 22 vCPU-minutes.", "A calculation may also rest on runs that weren't added for it."]}}